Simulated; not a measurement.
{"material": "PdBi₂ on Si(111)", "family": "metallic compounds on silicon and germanium", "design": {"semiconductor": "Si", "face": "(111)", "contact": "PdBi2"}, "name": "PdBi₂ on Si(111)", "semiconductor": "Si", "semiconductor_face": "(111)", "contact": "PdBi2", "contact_structure": "relaxed from COD 9012855", "contact_space_group": "C2/m", "spin": "none, so any magnetic order is left out", "terminating_element": null, "segregated_element": null, "method": "Periodic cells of alternating semiconductor and contact, each with two interfaces and its own orientation of the contact, which takes the strain. The learned potential PET-MAD chose each cell's endings and arrangement. Our DFT code then relaxed all but the semiconductor's middle in r²SCAN (PAW, 480 eV). A barrier joins r²SCAN's Fermi level to the bulk's HSE06 band edges through the electrostatic potential in that middle, with spin–orbit coupling in the valence edge. It and the interface energy are means of the cell's two interfaces. The interface energy is against the bulk semiconductor and the strained contact, whose strain energy is the learned potential's, at the chemical potentials given, which are in the middle of any range that is left free, and against the pure element for any added atoms. That with no reservoir has each cell at the potentials that favour it least, of those that the two crystals allow. A relaxation has settled once its forces are under 0.12 eV/Å and the next step promises under 0.03 eV, or once they are under 0.35 eV/Å and two steps have gained under 0.03 eV.", "check_against_measurements": {"summary": "This method failed its comparison with measurements on such contacts. Against published barriers of 12 compound contacts on Si and Ge, half of them sputtered nitrides and most with one reading, it was 0.30 eV off (root mean square). The difference between two contacts was 0.36 eV off, which is worse than the 0.26 eV of predicting none, and had the right sign in only 7 of 18 pairs that differ by 0.2 eV or more. Three of the nitrides, including the worst miss, had an amorphous layer at the interface, which the calculation lacks, but it fails without them too. SiGe and interface energies are unchecked. So these values are this method's, and aren't known to be a real contact's.", "properties": {}}, "notes": ["every interface is clean and at 0 K; the search lets the outer 3 to 4 Å of each crystal mix, which for a reactive metal can take up most or all of the contact, as that may be only 11 Å thick", "the search is short and can miss the lowest arrangement, and the barriers have no image lowering or band bending", "the k-mesh is shifted to leave out the zone's centre, so states at a band's very edge aren't sampled; a negative barrier means that the Fermi level lies in the band, and its size is rough", "VASP supplied the band edges' small steps from the k-mesh to the true extrema, and the spin–orbit shift"], "electron_barrier_eV": 0.64, "hole_barrier_eV": 0.48, "hse06_band_gap_eV": 1.12, "interface_energy_J_per_m2": 0.44, "interface_energy_with_no_reservoir_J_per_m2": 0.65, "values_are": "means over the cells", "cells_without_a_result": 0, "barrier_standard_error_eV": 0.07, "barrier_standard_error_is": "from the 0.14 eV by which such a contact's cells usually scatter", "chemical_potentials_against_the_elements_eV": {"Si": 0.0, "Pd": -0.3, "Bi": -0.15}, "cells": [{"contact_face": "(100)", "contact_strains_percent": [-0.4, -5.9], "area_angstrom2": 115.3, "formula": "Bi40Pd34Si134", "electron_barrier_eV": 0.59, "hole_barrier_eV": 0.53, "interface_energy_J_per_m2": 0.28, "rough_electron_barriers_at_the_semiconductors_upper_and_lower_faces_from_the_field_in_its_middle_eV": [0.7, 0.48], "depth_of_the_deepest_atom_whose_bonding_differs_from_the_bulks_angstrom": 3.8, "k_mesh": [4, 2, 1], "largest_force_eV_per_angstrom": 0.067, "relaxation_settled": true, "thickest_mixed_layer_angstrom": 0.5, "contact_atoms": 74, "contact_atoms_over_3.6_angstrom_from_the_semiconductors": 39, "structure_from_the_learned_potential": {"lattice_angstrom": [[-1.923, 9.993, 0.0], [-11.539, 0.0, 0.0], [5.538, -2.346, 38.203]], "species": ["Bi", "Bi", "Bi", "Bi", "Bi", "Bi", "Bi", "Bi", "Bi", "Bi", "Pd", "Pd", "Pd", "Pd", "Pd", "Pd", "Pd", "Pd", "Pd", "Pd", "Pd", "Pd", "Si", "Si", "Si", "Si", "Si", "Si", "Si", "Si", "Si", "Si", "Si", "Si", "Si", "Si", "Si", "Si", "Si", "Si", "Si", "Si", "Si", "Si", "Si", "Si", "Si", "Si", "Si", "Si", "Si", "Si", "Si", "Si", "Si", "Si", "Si", "Si", "Si", "Si", "Si", "Si", "Si", "Si", "Si", "Si", "Si", "Si", "Si", "Si", "Si", "Si", "Si", "Si", "Si", "Si", "Si", "Si", "Si", "Si", "Si", "Si", "Si", "Si", "Si", "Si", "Si", "Si", "Si", "Si", "Si", "Si", "Si", "Si", "Si", "Si", "Si", "Si", "Si", "Si", "Si", "Si", "Si", "Si", "Si", "Si", "Si", "Si", "Si", "Si", "Si", "Si", "Si", "Si", "Si", "Si", "Si", "Si", "Si", "Si", "Si", "Si", "Si", "Si", "Si", "Si", "Si", "Si", "Si", "Si", "Si", "Si", "Si", "Si", "Si", "Si", "Si", "Si", "Si", "Si", "Si", "Si", "Si", "Si", "Si", "Si", "Si", "Si", "Pd", "Pd", "Pd", "Si", "Si", "Si", "Si", "Pd", "Si", "Si", "Si", "Pd", "Pd", "Si", "Pd", "Pd", "Pd", "Pd", "Pd", "Pd", "Bi", "Bi", "Bi", "Bi", "Bi", "Bi", "Bi", "Bi", "Bi", "Bi", "Bi", "Bi", "Bi", "Bi", "Bi", "Bi", "Bi", "Bi", "Bi", "Bi", "Pd", "Pd", "Pd", "Pd", "Pd", "Pd", "Pd", "Pd", "Pd", "Pd", "Bi", "Bi", "Bi", "Bi", "Bi", "Bi", "Bi", "Bi", "Bi", "Bi"], "cartesian_positions_angstrom": [[-10.062, 7.846, -15.766], [-3.476, 9.893, -15.475], [-11.434, 3.925, -15.494], [-6.458, 1.929, -15.358], [-5.147, 5.869, -15.243], [-8.246, 4.801, -15.007], [-6.932, 8.95, -14.492], [-9.493, 0.742, -14.427], [-1.682, 6.76, -14.298], [-3.292, 2.978, -14.256], [-0.501, 1.832, -13.812], [-4.363, 7.982, -13.669], [-10.363, 6.011, -13.68], [-6.233, 3.882, -13.265], [-9.645, 8.809, -13.09], [-1.881, 9.23, -13.046], [-9.591, 3.24, -13.042], [-3.055, 0.583, -12.951], [-7.553, 6.677, -12.946], [-1.067, 4.34, -12.931], [-3.775, 5.368, -12.832], [-5.929, 1.033, -12.649], [-7.759, 2.359, -11.603], [-11.572, 8.858, -11.564], [-11.563, 2.301, -11.481], [-5.84, 5.579, -11.464], [-3.835, 8.914, -11.44], [-7.73, 8.799, -11.424], [-9.671, 5.57, -11.434], [-3.851, 2.258, -11.367], [-1.937, 5.638, -11.172], [-7.764, 0.101, -10.787], [-5.826, 3.353, -10.646], [-11.532, 0.081, -10.645], [-5.817, 9.961, -10.629], [-3.941, 6.728, -10.605], [-1.924, 3.371, -10.552], [-9.661, 3.386, -10.552], [-11.524, 6.744, -10.554], [-7.765, 6.612, -10.501], [-9.602, 10.003, -8.36], [-13.44, 9.985, -8.273], [-5.771, 3.32, -8.264], [-5.758, 10.0, -8.258], [-3.857, 6.643, -8.241], [-9.602, 3.32, -8.21], [-1.895, 3.33, -8.204], [-11.522, 6.684, -8.209], [-7.686, 6.661, -8.173], [-5.773, 1.101, -7.482], [-9.591, 1.089, -7.474], [-1.9, 1.101, -7.467], [-9.608, 7.809, -7.463], [-3.845, 4.422, -7.464], [-1.928, 7.768, -7.466], [-5.755, 7.782, -7.453], [-11.519, 4.455, -7.449], [-7.678, 4.428, -7.449], [-7.693, 4.442, -5.104], [-9.616, 7.773, -5.104], [-9.616, 1.11, -5.104], [-3.846, 4.442, -5.104], [-5.77, 7.773, -5.104], [-5.77, 1.11, -5.104], [-11.539, 4.442, -5.104], [-1.923, 7.773, -5.104], [-1.923, 1.11, -5.104], [-5.77, 5.552, -4.318], [-7.693, 8.883, -4.318], [-7.693, 2.221, -4.318], [-1.923, 5.552, -4.318], [-3.846, 8.883, -4.318], [-3.846, 2.221, -4.318], [-9.616, 5.552, -4.318], [-11.539, 8.883, -4.318], [-11.539, 2.221, -4.318], [-5.77, 5.552, -1.963], [-7.693, 8.883, -1.963], [-7.693, 2.221, -1.963], [-1.923, 5.552, -1.963], [-3.846, 8.883, -1.963], [-3.846, 2.221, -1.963], [-9.616, 5.552, -1.963], [-11.539, 8.883, -1.963], [-11.539, 2.221, -1.963], [-3.846, 6.662, -1.178], [-5.77, 9.993, -1.178], [-5.77, 3.331, -1.178], [-11.539, 6.662, -1.178], [-1.923, 9.993, -1.178], [-1.923, 3.331, -1.178], [-7.693, 6.662, -1.178], [-9.616, 9.993, -1.178], [-9.616, 3.331, -1.178], [-3.846, 6.662, 1.178], [-5.77, 9.993, 1.178], [-5.77, 3.331, 1.178], [-11.539, 6.662, 1.178], [-1.923, 9.993, 1.178], [-1.923, 3.331, 1.178], [-7.693, 6.662, 1.178], [-9.616, 9.993, 1.178], [-9.616, 3.331, 1.178], [-1.923, 7.773, 1.963], [-1.923, 1.11, 1.963], [-3.846, 4.442, 1.963], [-9.616, 7.773, 1.963], [-9.616, 1.11, 1.963], [-11.539, 4.442, 1.963], [-5.77, 7.773, 1.963], [-5.77, 1.11, 1.963], [-7.693, 4.442, 1.963], [-1.923, 7.773, 4.318], [-1.923, 1.11, 4.318], [-3.846, 4.442, 4.318], [-9.616, 7.773, 4.318], [-9.616, 1.11, 4.318], [-11.539, 4.442, 4.318], [-5.77, 7.773, 4.318], [-5.77, 1.11, 4.318], [-7.693, 4.442, 4.318], [-11.539, 8.883, 5.104], [-11.539, 2.221, 5.104], [-1.923, 5.552, 5.104], [-7.693, 8.883, 5.104], [-7.693, 2.221, 5.104], [-9.616, 5.552, 5.104], [-3.846, 8.883, 5.104], [-3.846, 2.221, 5.104], [-5.77, 5.552, 5.104], [-7.658, 8.87, 7.43], [-3.821, 8.885, 7.412], [-11.598, 2.25, 7.438], [-5.807, 5.543, 7.462], [-7.655, 2.217, 7.485], [-1.967, 5.551, 7.482], [-11.501, 8.93, 7.494], [-9.653, 5.532, 7.486], [-3.81, 2.238, 7.562], [-11.59, 6.677, 8.269], [-7.744, 6.666, 8.222], [-9.634, 3.28, 8.224], [-5.727, 9.954, 8.222], [-3.908, 6.681, 8.232], [-11.554, 0.025, 8.257], [-7.599, 0.0, 8.28], [-5.769, 3.372, 8.366], [-1.893, 3.388, 8.442], [-10.629, 5.716, 10.352], [-3.854, 2.938, 10.217], [-2.127, 6.096, 10.358], [-11.952, 7.797, 10.465], [-11.735, 1.285, 10.399], [-5.254, 9.403, 10.467], [-8.264, 6.674, 10.526], [-2.568, 8.92, 10.54], [-9.723, 2.814, 10.544], [-4.338, 7.121, 10.518], [-9.132, 9.908, 10.627], [-9.716, 0.22, 11.123], [-0.929, 3.477, 10.65], [-6.152, 3.715, 10.744], [-7.244, 8.63, 11.562], [-10.007, 8.03, 11.809], [-8.382, 4.565, 11.63], [-2.168, 1.065, 11.687], [-7.626, 1.973, 11.717], [-6.053, 6.036, 11.742], [-3.633, 4.726, 12.32], [-4.942, 1.325, 12.448], [-12.254, 6.402, 12.96], [-10.768, 3.769, 13.052], [-2.203, 9.543, 13.276], [-10.504, 10.093, 13.794], [-8.327, 6.735, 13.622], [-5.456, 8.019, 13.88], [-7.12, 3.619, 14.094], [-1.792, 2.192, 14.284], [-4.292, 3.151, 16.214], [-10.719, 1.19, 16.298], [-7.706, 9.136, 16.157], [-2.605, 7.111, 16.192], [-9.335, 5.043, 16.341], [-2.547, 0.155, 16.922], [-11.039, 8.206, 16.963], [-6.002, 6.127, 16.905], [-1.015, 4.228, 17.008], [-7.57, 2.138, 17.114], [-5.121, 1.159, 18.075], [-2.097, 9.221, 18.094], [-8.666, 7.18, 18.094], [-3.628, 5.196, 18.104], [-10.238, 3.177, 18.296], [-2.665, 2.494, 18.58], [-9.242, 0.512, 18.724], [-6.176, 8.432, 18.508], [-1.149, 6.575, 18.652], [-7.712, 4.517, 18.652], [-5.307, 3.535, 19.678], [-0.346, 1.474, 19.838], [-8.739, 9.54, 19.714], [-3.772, 7.57, 19.679], [-10.308, 5.582, 19.807], [-3.614, 0.476, 20.437], [-12.088, 8.585, 20.586], [-7.102, 6.59, 20.538], [-2.053, 4.564, 20.477], [-8.674, 2.626, 20.677]]}, "structure_relaxed_in_r2scan": {"lattice_angstrom": [[-1.923, 9.993, 0.0], [-11.539, 0.0, 0.0], [5.478, -2.35, 38.215]], "species": ["Bi", "Bi", "Bi", "Bi", "Bi", "Bi", "Bi", "Bi", "Bi", "Bi", "Pd", "Pd", "Pd", "Pd", "Pd", "Pd", "Pd", "Pd", "Pd", "Pd", "Pd", "Pd", "Si", "Si", "Si", "Si", "Si", "Si", "Si", "Si", "Si", "Si", "Si", "Si", "Si", "Si", "Si", "Si", "Si", "Si", "Si", "Si", "Si", "Si", "Si", "Si", "Si", "Si", "Si", "Si", "Si", "Si", "Si", "Si", "Si", "Si", "Si", "Si", "Si", "Si", "Si", "Si", "Si", "Si", "Si", "Si", "Si", "Si", "Si", "Si", "Si", "Si", "Si", "Si", "Si", "Si", "Si", "Si", "Si", "Si", "Si", "Si", "Si", "Si", "Si", "Si", "Si", "Si", "Si", "Si", "Si", "Si", "Si", "Si", "Si", "Si", "Si", "Si", "Si", "Si", "Si", "Si", "Si", "Si", "Si", "Si", "Si", "Si", "Si", "Si", "Si", "Si", "Si", "Si", "Si", "Si", "Si", "Si", "Si", "Si", "Si", "Si", "Si", "Si", "Si", "Si", "Si", "Si", "Si", "Si", "Si", "Si", "Si", "Si", "Si", "Si", "Si", "Si", "Si", "Si", "Si", "Si", "Si", "Si", "Si", "Si", "Si", "Si", "Pd", "Pd", "Pd", "Si", "Si", "Si", "Si", "Pd", "Si", "Si", "Si", "Pd", "Pd", "Si", "Pd", "Pd", "Pd", "Pd", "Pd", "Pd", "Bi", "Bi", "Bi", "Bi", "Bi", "Bi", "Bi", "Bi", "Bi", "Bi", "Bi", "Bi", "Bi", "Bi", "Bi", "Bi", "Bi", "Bi", "Bi", "Bi", "Pd", "Pd", "Pd", "Pd", "Pd", "Pd", "Pd", "Pd", "Pd", "Pd", "Bi", "Bi", "Bi", "Bi", "Bi", "Bi", "Bi", "Bi", "Bi", "Bi"], "cartesian_positions_angstrom": [[-9.994, 7.868, -15.777], [-3.475, 9.92, -15.482], [-11.416, 3.944, -15.484], [-6.422, 1.916, -15.351], [-5.073, 5.84, -15.301], [-8.232, 4.807, -14.968], [-6.929, 8.957, -14.506], [-9.548, 0.764, -14.468], [-1.711, 6.747, -14.269], [-3.289, 2.962, -14.237], [-0.514, 1.817, -13.765], [-4.387, 7.976, -13.684], [-10.327, 6.042, -13.646], [-6.315, 3.866, -13.17], [-9.669, 8.813, -13.064], [-1.876, 9.21, -13.025], [-9.595, 3.232, -13.022], [-3.068, 0.578, -12.91], [-7.514, 6.719, -12.938], [-1.066, 4.347, -12.927], [-3.84, 5.361, -12.783], [-5.924, 1.016, -12.666], [-7.771, 2.362, -11.58], [-11.589, 8.853, -11.515], [-11.571, 2.314, -11.435], [-5.874, 5.59, -11.398], [-3.838, 8.914, -11.435], [-7.739, 8.813, -11.417], [-9.727, 5.568, -11.395], [-3.856, 2.265, -11.334], [-1.968, 5.632, -11.151], [-7.774, 0.106, -10.813], [-5.828, 3.367, -10.643], [-11.552, 0.093, -10.654], [-5.826, 9.963, -10.628], [-3.961, 6.747, -10.607], [-1.939, 3.369, -10.542], [-9.667, 3.397, -10.543], [-11.568, 6.737, -10.533], [-7.814, 6.622, -10.516], [-9.601, 9.999, -8.372], [-13.439, 9.976, -8.278], [-5.774, 3.315, -8.26], [-5.747, 10.004, -8.262], [-3.859, 6.639, -8.242], [-9.603, 3.317, -8.205], [-1.893, 3.331, -8.199], [-11.53, 6.677, -8.197], [-7.692, 6.667, -8.184], [-5.773, 1.095, -7.49], [-9.592, 1.082, -7.481], [-1.893, 1.101, -7.467], [-9.615, 7.807, -7.467], [-3.848, 4.423, -7.466], [-1.933, 7.765, -7.465], [-5.757, 7.783, -7.459], [-11.52, 4.451, -7.446], [-7.68, 4.432, -7.455], [-7.693, 4.442, -5.104], [-9.616, 7.773, -5.104], [-9.616, 1.11, -5.104], [-3.846, 4.442, -5.104], [-5.77, 7.773, -5.104], [-5.77, 1.11, -5.104], [-11.539, 4.442, -5.104], [-1.923, 7.773, -5.104], [-1.923, 1.11, -5.104], [-5.77, 5.552, -4.318], [-7.693, 8.883, -4.318], [-7.693, 2.221, -4.318], [-1.923, 5.552, -4.318], [-3.846, 8.883, -4.318], [-3.846, 2.221, -4.318], [-9.616, 5.552, -4.318], [-11.539, 8.883, -4.318], [-11.539, 2.221, -4.318], [-5.77, 5.552, -1.963], [-7.693, 8.883, -1.963], [-7.693, 2.221, -1.963], [-1.923, 5.552, -1.963], [-3.846, 8.883, -1.963], [-3.846, 2.221, -1.963], [-9.616, 5.552, -1.963], [-11.539, 8.883, -1.963], [-11.539, 2.221, -1.963], [-3.846, 6.662, -1.178], [-5.77, 9.993, -1.178], [-5.77, 3.331, -1.178], [-11.539, 6.662, -1.178], [-1.923, 9.993, -1.178], [-1.923, 3.331, -1.178], [-7.693, 6.662, -1.178], [-9.616, 9.993, -1.178], [-9.616, 3.331, -1.178], [-3.846, 6.662, 1.178], [-5.77, 9.993, 1.178], [-5.77, 3.331, 1.178], [-11.539, 6.662, 1.178], [-1.923, 9.993, 1.178], [-1.923, 3.331, 1.178], [-7.693, 6.662, 1.178], [-9.616, 9.993, 1.178], [-9.616, 3.331, 1.178], [-1.923, 7.773, 1.963], [-1.923, 1.11, 1.963], [-3.846, 4.442, 1.963], [-9.616, 7.773, 1.963], [-9.616, 1.11, 1.963], [-11.539, 4.442, 1.963], [-5.77, 7.773, 1.963], [-5.77, 1.11, 1.963], [-7.693, 4.442, 1.963], [-1.923, 7.773, 4.318], [-1.923, 1.11, 4.318], [-3.846, 4.442, 4.318], [-9.616, 7.773, 4.318], [-9.616, 1.11, 4.318], [-11.539, 4.442, 4.318], [-5.77, 7.773, 4.318], [-5.77, 1.11, 4.318], [-7.693, 4.442, 4.318], [-11.539, 8.883, 5.104], [-11.539, 2.221, 5.104], [-1.923, 5.552, 5.104], [-7.693, 8.883, 5.104], [-7.693, 2.221, 5.104], [-9.616, 5.552, 5.104], [-3.846, 8.883, 5.104], [-3.846, 2.221, 5.104], [-5.77, 5.552, 5.104], [-7.649, 8.871, 7.428], [-3.824, 8.868, 7.398], [-11.583, 2.219, 7.436], [-5.818, 5.529, 7.45], [-7.651, 2.212, 7.484], [-1.959, 5.537, 7.495], [-11.505, 8.91, 7.509], [-9.653, 5.531, 7.483], [-3.808, 2.231, 7.56], [-11.582, 6.656, 8.322], [-7.737, 6.668, 8.218], [-9.629, 3.268, 8.218], [-5.714, 9.951, 8.224], [-3.922, 6.658, 8.203], [-11.563, -0.006, 8.256], [-7.595, -0.009, 8.27], [-5.77, 3.37, 8.358], [-1.883, 3.36, 8.406], [-10.651, 5.744, 10.415], [-3.843, 2.988, 10.223], [-2.055, 6.137, 10.387], [-11.95, 7.85, 10.539], [-11.752, 1.336, 10.468], [-5.226, 9.392, 10.456], [-8.281, 6.684, 10.51], [-2.555, 9.004, 10.531], [-9.72, 2.837, 10.544], [-4.274, 7.148, 10.474], [-9.144, 9.896, 10.612], [-9.725, 0.279, 11.197], [-0.943, 3.54, 10.628], [-6.147, 3.753, 10.7], [-7.229, 8.625, 11.546], [-9.983, 8.059, 11.833], [-8.356, 4.577, 11.604], [-2.228, 1.088, 11.709], [-7.588, 1.993, 11.632], [-6.01, 6.061, 11.69], [-3.586, 4.772, 12.312], [-4.972, 1.315, 12.417], [-12.288, 6.41, 13.016], [-10.754, 3.81, 13.073], [-2.218, 9.575, 13.279], [-10.464, 10.192, 13.861], [-8.27, 6.69, 13.592], [-5.463, 8.036, 13.948], [-7.197, 3.463, 14.178], [-1.77, 2.235, 14.316], [-4.314, 3.123, 16.167], [-10.727, 1.184, 16.279], [-7.666, 9.167, 16.098], [-2.58, 7.087, 16.2], [-9.275, 4.981, 16.314], [-2.544, 0.162, 16.932], [-11.033, 8.223, 17.023], [-6.007, 6.127, 16.952], [-0.999, 4.22, 17.024], [-7.566, 2.105, 17.226], [-5.082, 1.14, 18.053], [-2.087, 9.21, 18.052], [-8.618, 7.168, 18.014], [-3.615, 5.169, 18.056], [-10.196, 3.174, 18.276], [-2.684, 2.525, 18.585], [-9.31, 0.506, 18.804], [-6.201, 8.467, 18.533], [-1.185, 6.588, 18.661], [-7.727, 4.533, 18.708], [-5.308, 3.515, 19.672], [-0.354, 1.477, 19.812], [-8.746, 9.527, 19.675], [-3.791, 7.545, 19.625], [-10.298, 5.63, 19.719], [-3.622, 0.508, 20.442], [-12.15, 8.575, 20.639], [-7.089, 6.603, 20.59], [-2.08, 4.597, 20.468], [-8.7, 2.618, 20.686]]}}, {"contact_face": "(100)", "contact_strains_percent": [-0.4, -5.9], "area_angstrom2": 115.3, "formula": "Bi40Pd33Si134", "electron_barrier_eV": 0.57, "hole_barrier_eV": 0.55, "interface_energy_J_per_m2": 0.3, "rough_electron_barriers_at_the_semiconductors_upper_and_lower_faces_from_the_field_in_its_middle_eV": [0.72, 0.43], "k_mesh": [4, 2, 1], "largest_force_eV_per_angstrom": 0.057, "relaxation_settled": true, "thickest_mixed_layer_angstrom": 1.3, "contact_atoms": 73, "contact_atoms_over_3.6_angstrom_from_the_semiconductors": 38, "structure_from_the_learned_potential": {"lattice_angstrom": [[-1.923, 9.993, 0.0], [-11.539, 0.0, 0.0], [-2.252, 2.464, 38.27]], "species": ["Bi", "Bi", "Bi", "Bi", "Bi", "Bi", "Bi", "Bi", "Bi", "Bi", "Pd", "Pd", "Pd", "Pd", "Pd", "Pd", "Pd", "Pd", "Pd", "Pd", "Pd", "Pd", "Si", "Si", "Si", "Si", "Si", "Si", "Si", "Si", "Si", "Si", "Si", "Si", "Si", "Si", "Si", "Si", "Si", "Si", "Si", "Si", "Si", "Si", "Si", "Si", "Si", "Si", "Si", "Si", "Si", "Si", "Si", "Si", "Si", "Si", "Si", "Si", "Si", "Si", "Si", "Si", "Si", "Si", "Si", "Si", "Si", "Si", "Si", "Si", "Si", "Si", "Si", "Si", "Si", "Si", "Si", "Si", "Si", "Si", "Si", "Si", "Si", "Si", "Si", "Si", "Si", "Si", "Si", "Si", "Si", "Si", "Si", "Si", "Si", "Si", "Si", "Si", "Si", "Si", "Si", "Si", "Si", "Si", "Si", "Si", "Si", "Si", "Si", "Si", "Si", "Si", "Si", "Si", "Si", "Si", "Si", "Si", "Si", "Si", "Si", "Si", "Si", "Si", "Si", "Si", "Si", "Si", "Si", "Si", "Si", "Si", "Si", "Si", "Si", "Si", "Si", "Si", "Si", "Si", "Si", "Si", "Si", "Si", "Si", "Si", "Si", "Si", "Pd", "Si", "Si", "Si", "Si", "Pd", "Si", "Si", "Pd", "Bi", "Si", "Si", "Pd", "Pd", "Pd", "Pd", "Pd", "Pd", "Pd", "Pd", "Bi", "Bi", "Bi", "Bi", "Bi", "Bi", "Bi", "Bi", "Bi", "Bi", "Bi", "Bi", "Bi", "Bi", "Bi", "Bi", "Bi", "Bi", "Bi", "Pd", "Pd", "Pd", "Pd", "Pd", "Pd", "Pd", "Pd", "Pd", "Pd", "Bi", "Bi", "Bi", "Bi", "Bi", "Bi", "Bi", "Bi", "Bi", "Bi"], "cartesian_positions_angstrom": [[-6.226, 0.111, -15.891], [-4.644, 4.308, -15.543], [-9.669, 6.009, -15.265], [-11.645, 2.275, -15.088], [-6.342, 7.076, -15.163], [-3.403, 8.578, -14.905], [-7.942, 3.078, -14.572], [-1.591, 5.728, -14.464], [-11.162, 9.357, -14.331], [-3.677, 1.584, -14.122], [-8.463, 8.201, -13.853], [-4.352, 6.17, -13.366], [-10.369, 3.996, -13.259], [-6.984, 0.846, -13.216], [-7.69, 5.534, -13.143], [-5.652, 8.896, -13.106], [-0.969, 0.582, -12.998], [-1.746, 3.411, -12.992], [-10.916, 6.956, -12.967], [-5.646, 3.424, -12.921], [-2.046, 7.759, -12.417], [-9.624, 1.183, -12.119], [-7.735, 8.865, -11.622], [-11.613, 2.403, -11.532], [-5.799, 5.548, -11.469], [-9.557, 5.54, -11.449], [-1.955, 5.472, -11.428], [-3.948, 8.919, -11.398], [-11.43, 8.794, -11.385], [-7.49, 2.31, -11.366], [-3.868, 2.289, -11.36], [-13.42, 9.991, -10.724], [-3.868, 6.661, -10.662], [-3.97, 0.044, -10.661], [-9.535, 3.338, -10.665], [-7.683, 6.712, -10.647], [-7.607, 0.02, -10.628], [-11.54, 6.514, -10.575], [-1.962, 3.311, -10.465], [-5.682, 3.452, -10.413], [-11.538, 0.016, -8.329], [-3.836, 6.672, -8.276], [-7.682, 6.658, -8.27], [-5.783, 9.976, -8.276], [-9.614, 3.309, -8.281], [-9.602, 10.003, -8.255], [-11.532, 6.674, -8.23], [-1.919, 3.339, -8.142], [-5.758, 3.339, -8.107], [-1.924, 7.794, -7.484], [-1.927, 1.085, -7.477], [-5.763, 7.763, -7.472], [-9.617, 1.1, -7.479], [-9.596, 7.778, -7.471], [-11.509, 4.446, -7.456], [-7.716, 4.448, -7.457], [-5.76, 1.094, -7.446], [-3.835, 4.477, -7.429], [-7.693, 4.442, -5.104], [-9.616, 7.773, -5.104], [-9.616, 1.11, -5.104], [-3.846, 4.442, -5.104], [-5.77, 7.773, -5.104], [-5.77, 1.11, -5.104], [-11.539, 4.442, -5.104], [-1.923, 7.773, -5.104], [-1.923, 1.11, -5.104], [-5.77, 5.552, -4.318], [-7.693, 8.883, -4.318], [-7.693, 2.221, -4.318], [-1.923, 5.552, -4.318], [-3.846, 8.883, -4.318], [-3.846, 2.221, -4.318], [-9.616, 5.552, -4.318], [-11.539, 8.883, -4.318], [-11.539, 2.221, -4.318], [-5.77, 5.552, -1.963], [-7.693, 8.883, -1.963], [-7.693, 2.221, -1.963], [-1.923, 5.552, -1.963], [-3.846, 8.883, -1.963], [-3.846, 2.221, -1.963], [-9.616, 5.552, -1.963], [-11.539, 8.883, -1.963], [-11.539, 2.221, -1.963], [-3.846, 6.662, -1.178], [-5.77, 9.993, -1.178], [-5.77, 3.331, -1.178], [-11.539, 6.662, -1.178], [-1.923, 9.993, -1.178], [-1.923, 3.331, -1.178], [-7.693, 6.662, -1.178], [-9.616, 9.993, -1.178], [-9.616, 3.331, -1.178], [-3.846, 6.662, 1.178], [-5.77, 9.993, 1.178], [-5.77, 3.331, 1.178], [-11.539, 6.662, 1.178], [-1.923, 9.993, 1.178], [-1.923, 3.331, 1.178], [-7.693, 6.662, 1.178], [-9.616, 9.993, 1.178], [-9.616, 3.331, 1.178], [-1.923, 7.773, 1.963], [-1.923, 1.11, 1.963], [-3.846, 4.442, 1.963], [-9.616, 7.773, 1.963], [-9.616, 1.11, 1.963], [-11.539, 4.442, 1.963], [-5.77, 7.773, 1.963], [-5.77, 1.11, 1.963], [-7.693, 4.442, 1.963], [-1.923, 7.773, 4.318], [-1.923, 1.11, 4.318], [-3.846, 4.442, 4.318], [-9.616, 7.773, 4.318], [-9.616, 1.11, 4.318], [-11.539, 4.442, 4.318], [-5.77, 7.773, 4.318], [-5.77, 1.11, 4.318], [-7.693, 4.442, 4.318], [-11.539, 8.883, 5.104], [-11.539, 2.221, 5.104], [-1.923, 5.552, 5.104], [-7.693, 8.883, 5.104], [-7.693, 2.221, 5.104], [-9.616, 5.552, 5.104], [-3.846, 8.883, 5.104], [-3.846, 2.221, 5.104], [-5.77, 5.552, 5.104], [-7.706, 8.919, 7.415], [-9.608, 5.562, 7.414], [-5.81, 5.561, 7.439], [-11.587, 8.848, 7.456], [-3.847, 8.918, 7.466], [-11.512, 2.23, 7.479], [-3.838, 2.207, 7.509], [-1.915, 5.524, 7.501], [-7.65, 2.248, 7.559], [-3.87, 6.665, 8.132], [-7.728, 6.729, 8.193], [-9.662, 9.94, 8.222], [-9.611, 3.383, 8.297], [-11.534, 0.018, 8.301], [-5.788, 9.957, 8.299], [-1.908, 3.306, 8.325], [-11.491, 6.625, 8.342], [-5.669, 3.402, 8.395], [-0.916, 4.842, 10.111], [-4.327, 6.261, 10.368], [-10.054, 9.08, 10.417], [-8.14, 7.268, 10.462], [-10.116, 4.142, 10.524], [-10.565, 6.721, 10.602], [-5.659, 9.461, 10.636], [-11.594, 0.32, 10.676], [-4.91, 3.918, 10.69], [-7.177, 2.3, 10.858], [-2.502, 3.214, 10.809], [-1.324, 6.898, 11.347], [-3.31, 8.281, 11.424], [-7.938, 9.504, 11.505], [-2.193, 0.984, 11.532], [-6.043, 7.289, 11.572], [-8.206, 5.166, 11.652], [-9.446, 0.629, 11.662], [-11.547, 2.656, 11.74], [-2.97, 5.321, 12.054], [-4.653, 1.64, 12.741], [-9.225, 3.016, 13.276], [-5.756, 4.962, 13.29], [-12.713, 8.863, 13.355], [-9.83, 6.617, 13.473], [-12.372, 4.667, 13.77], [-9.472, 9.854, 13.901], [-4.489, 7.77, 14.073], [-1.185, 1.444, 14.173], [-7.11, 9.031, 16.141], [-10.181, 1.005, 16.274], [-3.735, 3.08, 16.191], [-8.592, 5.02, 16.228], [-2.123, 6.922, 16.245], [-6.864, 2.032, 16.892], [-11.904, 3.934, 17.001], [-5.368, 5.956, 16.974], [-10.358, 7.954, 16.91], [-3.832, 9.923, 17.094], [-4.291, 0.984, 18.029], [-9.246, 2.942, 18.181], [-2.703, 4.873, 18.205], [-7.724, 7.027, 18.086], [-12.737, 8.882, 18.131], [-8.711, 9.669, 18.521], [-11.734, 1.582, 18.624], [-5.224, 3.63, 18.628], [-10.223, 5.608, 18.524], [-3.678, 7.539, 18.644], [-6.039, 8.639, 19.726], [-9.145, 0.58, 19.751], [-2.616, 2.52, 19.79], [-7.587, 4.67, 19.708], [-12.608, 6.57, 19.807], [-5.782, 1.545, 20.461], [-10.918, 3.604, 20.494], [-4.3, 5.539, 20.584], [-9.343, 7.566, 20.403], [-2.73, 9.525, 20.531]]}, "structure_relaxed_in_r2scan": {"lattice_angstrom": [[-1.923, 9.993, 0.0], [-11.539, 0.0, 0.0], [-2.197, 2.363, 38.268]], "species": ["Bi", "Bi", "Bi", "Bi", "Bi", "Bi", "Bi", "Bi", "Bi", "Bi", "Pd", "Pd", "Pd", "Pd", "Pd", "Pd", "Pd", "Pd", "Pd", "Pd", "Pd", "Pd", "Si", "Si", "Si", "Si", "Si", "Si", "Si", "Si", "Si", "Si", "Si", "Si", "Si", "Si", "Si", "Si", "Si", "Si", "Si", "Si", "Si", "Si", "Si", "Si", "Si", "Si", "Si", "Si", "Si", "Si", "Si", "Si", "Si", "Si", "Si", "Si", "Si", "Si", "Si", "Si", "Si", "Si", "Si", "Si", "Si", "Si", "Si", "Si", "Si", "Si", "Si", "Si", "Si", "Si", "Si", "Si", "Si", "Si", "Si", "Si", "Si", "Si", "Si", "Si", "Si", "Si", "Si", "Si", "Si", "Si", "Si", "Si", "Si", "Si", "Si", "Si", "Si", "Si", "Si", "Si", "Si", "Si", "Si", "Si", "Si", "Si", "Si", "Si", "Si", "Si", "Si", "Si", "Si", "Si", "Si", "Si", "Si", "Si", "Si", "Si", "Si", "Si", "Si", "Si", "Si", "Si", "Si", "Si", "Si", "Si", "Si", "Si", "Si", "Si", "Si", "Si", "Si", "Si", "Si", "Si", "Si", "Si", "Si", "Si", "Si", "Si", "Pd", "Si", "Si", "Si", "Si", "Pd", "Si", "Si", "Pd", "Bi", "Si", "Si", "Pd", "Pd", "Pd", "Pd", "Pd", "Pd", "Pd", "Pd", "Bi", "Bi", "Bi", "Bi", "Bi", "Bi", "Bi", "Bi", "Bi", "Bi", "Bi", "Bi", "Bi", "Bi", "Bi", "Bi", "Bi", "Bi", "Bi", "Pd", "Pd", "Pd", "Pd", "Pd", "Pd", "Pd", "Pd", "Pd", "Pd", "Bi", "Bi", "Bi", "Bi", "Bi", "Bi", "Bi", "Bi", "Bi", "Bi"], "cartesian_positions_angstrom": [[-6.123, 0.308, -15.784], [-4.631, 4.336, -15.575], [-9.728, 6.318, -15.429], [-11.482, 2.263, -15.003], [-6.385, 7.217, -15.229], [-3.403, 8.551, -14.906], [-7.942, 3.173, -14.573], [-1.607, 5.657, -14.501], [-11.163, 9.42, -14.353], [-3.518, 1.726, -14.035], [-8.484, 8.283, -13.816], [-4.573, 6.216, -13.426], [-10.271, 4.398, -13.541], [-7.022, 0.915, -13.15], [-7.642, 5.644, -13.102], [-5.669, 8.985, -13.074], [-0.871, 0.484, -12.966], [-1.375, 3.469, -12.872], [-10.944, 7.074, -12.918], [-5.669, 3.435, -12.923], [-2.168, 7.612, -12.458], [-9.749, 1.705, -12.706], [-7.774, 8.846, -11.576], [-11.631, 2.199, -11.239], [-5.817, 5.532, -11.43], [-9.582, 5.506, -11.467], [-1.885, 5.45, -11.387], [-3.963, 8.92, -11.359], [-11.519, 8.864, -11.365], [-7.679, 2.246, -11.29], [-4.02, 2.245, -11.326], [-13.482, 9.942, -10.624], [-3.872, 6.632, -10.712], [-4.015, 0.014, -10.644], [-9.656, 3.341, -10.622], [-7.715, 6.692, -10.658], [-7.668, -0.006, -10.614], [-11.524, 6.554, -10.574], [-2.086, 3.255, -10.525], [-5.852, 3.418, -10.44], [-11.553, -0.028, -8.247], [-3.83, 6.652, -8.307], [-7.679, 6.629, -8.278], [-5.79, 9.949, -8.267], [-9.604, 3.289, -8.253], [-9.595, 9.977, -8.245], [-11.505, 6.664, -8.223], [-1.919, 3.334, -8.192], [-5.755, 3.319, -8.127], [-1.92, 7.749, -7.473], [-1.942, 1.085, -7.478], [-5.759, 7.736, -7.48], [-9.614, 1.079, -7.471], [-9.577, 7.762, -7.462], [-11.51, 4.43, -7.465], [-7.705, 4.427, -7.453], [-5.762, 1.08, -7.445], [-3.832, 4.462, -7.445], [-7.693, 4.442, -5.104], [-9.616, 7.773, -5.104], [-9.616, 1.11, -5.104], [-3.846, 4.442, -5.104], [-5.77, 7.773, -5.104], [-5.77, 1.11, -5.104], [-11.539, 4.442, -5.104], [-1.923, 7.773, -5.104], [-1.923, 1.11, -5.104], [-5.77, 5.552, -4.318], [-7.693, 8.883, -4.318], [-7.693, 2.221, -4.318], [-1.923, 5.552, -4.318], [-3.846, 8.883, -4.318], [-3.846, 2.221, -4.318], [-9.616, 5.552, -4.318], [-11.539, 8.883, -4.318], [-11.539, 2.221, -4.318], [-5.77, 5.552, -1.963], [-7.693, 8.883, -1.963], [-7.693, 2.221, -1.963], [-1.923, 5.552, -1.963], [-3.846, 8.883, -1.963], [-3.846, 2.221, -1.963], [-9.616, 5.552, -1.963], [-11.539, 8.883, -1.963], [-11.539, 2.221, -1.963], [-3.846, 6.662, -1.178], [-5.77, 9.993, -1.178], [-5.77, 3.331, -1.178], [-11.539, 6.662, -1.178], [-1.923, 9.993, -1.178], [-1.923, 3.331, -1.178], [-7.693, 6.662, -1.178], [-9.616, 9.993, -1.178], [-9.616, 3.331, -1.178], [-3.846, 6.662, 1.178], [-5.77, 9.993, 1.178], [-5.77, 3.331, 1.178], [-11.539, 6.662, 1.178], [-1.923, 9.993, 1.178], [-1.923, 3.331, 1.178], [-7.693, 6.662, 1.178], [-9.616, 9.993, 1.178], [-9.616, 3.331, 1.178], [-1.923, 7.773, 1.963], [-1.923, 1.11, 1.963], [-3.846, 4.442, 1.963], [-9.616, 7.773, 1.963], [-9.616, 1.11, 1.963], [-11.539, 4.442, 1.963], [-5.77, 7.773, 1.963], [-5.77, 1.11, 1.963], [-7.693, 4.442, 1.963], [-1.923, 7.773, 4.318], [-1.923, 1.11, 4.318], [-3.846, 4.442, 4.318], [-9.616, 7.773, 4.318], [-9.616, 1.11, 4.318], [-11.539, 4.442, 4.318], [-5.77, 7.773, 4.318], [-5.77, 1.11, 4.318], [-7.693, 4.442, 4.318], [-11.539, 8.883, 5.104], [-11.539, 2.221, 5.104], [-1.923, 5.552, 5.104], [-7.693, 8.883, 5.104], [-7.693, 2.221, 5.104], [-9.616, 5.552, 5.104], [-3.846, 8.883, 5.104], [-3.846, 2.221, 5.104], [-5.77, 5.552, 5.104], [-7.7, 8.919, 7.419], [-9.598, 5.546, 7.416], [-5.8, 5.56, 7.432], [-11.565, 8.859, 7.462], [-3.842, 8.923, 7.468], [-11.509, 2.236, 7.479], [-3.837, 2.212, 7.513], [-1.905, 5.537, 7.492], [-7.628, 2.248, 7.552], [-3.865, 6.669, 8.117], [-7.717, 6.719, 8.171], [-9.642, 9.95, 8.25], [-9.593, 3.361, 8.296], [-11.523, 0.02, 8.291], [-5.784, 9.959, 8.316], [-1.903, 3.317, 8.31], [-11.472, 6.631, 8.306], [-5.662, 3.412, 8.391], [-0.931, 4.866, 10.072], [-4.285, 6.274, 10.362], [-10.036, 9.046, 10.45], [-8.128, 7.206, 10.436], [-10.094, 4.174, 10.501], [-10.569, 6.691, 10.59], [-5.637, 9.46, 10.648], [-11.596, 0.329, 10.655], [-4.901, 3.957, 10.729], [-7.25, 2.518, 10.812], [-2.532, 3.248, 10.781], [-1.324, 6.956, 11.335], [-3.355, 8.32, 11.364], [-7.923, 9.431, 11.48], [-2.184, 1.048, 11.48], [-6.033, 7.258, 11.575], [-8.16, 5.161, 11.687], [-9.434, 0.697, 11.563], [-11.536, 2.699, 11.733], [-2.908, 5.348, 12.044], [-4.685, 1.617, 12.659], [-9.267, 3.036, 13.296], [-5.688, 5.018, 13.384], [-12.711, 8.909, 13.255], [-9.701, 6.603, 13.568], [-12.34, 4.782, 13.792], [-9.518, 9.856, 13.759], [-4.59, 7.918, 14.118], [-1.21, 1.63, 14.241], [-7.177, 8.992, 16.07], [-10.232, 0.969, 16.242], [-3.772, 3.048, 16.061], [-8.598, 5.027, 16.217], [-2.163, 6.954, 16.202], [-6.916, 1.988, 16.919], [-11.916, 3.9, 17.038], [-5.392, 6.017, 16.964], [-10.388, 7.929, 17.014], [-3.831, 9.932, 17.134], [-4.331, 0.975, 17.919], [-9.297, 2.922, 18.13], [-2.774, 4.884, 18.047], [-7.765, 7.005, 18.083], [-12.78, 8.887, 18.136], [-8.674, 9.639, 18.554], [-11.71, 1.559, 18.668], [-5.223, 3.615, 18.54], [-10.193, 5.558, 18.544], [-3.648, 7.518, 18.665], [-6.036, 8.614, 19.666], [-9.13, 0.557, 19.676], [-2.626, 2.527, 19.633], [-7.564, 4.607, 19.671], [-12.626, 6.5, 19.726], [-5.762, 1.552, 20.438], [-10.809, 3.556, 20.526], [-4.291, 5.505, 20.527], [-9.309, 7.495, 20.433], [-2.76, 9.497, 20.533]]}}, {"contact_face": "(20-1)", "contact_strains_percent": [3.2, 1.8], "area_angstrom2": 102.5, "formula": "Bi42Pd27Si116", "electron_barrier_eV": 0.7, "hole_barrier_eV": 0.42, "interface_energy_J_per_m2": 0.56, "depth_of_the_deepest_atom_whose_bonding_differs_from_the_bulks_angstrom": 3.9, "k_mesh": [4, 4, 1], "largest_force_eV_per_angstrom": 0.08, "relaxation_settled": true, "thickest_mixed_layer_angstrom": 1.0, "contact_atoms": 69, "contact_atoms_over_3.6_angstrom_from_the_semiconductors": 45, "structure_from_the_learned_potential": {"lattice_angstrom": [[-1.923, 9.993, 0.0], [-9.616, -3.331, 0.0], [2.719, -0.503, 39.997]], "species": ["Bi", "Bi", "Bi", "Bi", "Pd", "Bi", "Bi", "Pd", "Bi", "Bi", "Bi", "Bi", "Pd", "Bi", "Bi", "Pd", "Pd", "Pd", "Pd", "Si", "Si", "Si", "Si", "Si", "Si", "Si", "Si", "Si", "Si", "Si", "Si", "Si", "Si", "Si", "Si", "Si", "Si", "Si", "Si", "Si", "Si", "Si", "Si", "Si", "Si", "Si", "Si", "Si", "Si", "Si", "Si", "Si", "Si", "Si", "Si", "Si", "Si", "Si", "Si", "Si", "Si", "Si", "Si", "Si", "Si", "Si", "Si", "Si", "Si", "Si", "Si", "Si", "Si", "Si", "Si", "Si", "Si", "Si", "Si", "Si", "Si", "Si", "Si", "Si", "Si", "Si", "Si", "Si", "Si", "Si", "Si", "Si", "Si", "Si", "Si", "Si", "Si", "Si", "Si", "Si", "Si", "Si", "Si", "Si", "Si", "Si", "Si", "Si", "Si", "Si", "Si", "Si", "Si", "Si", "Si", "Si", "Si", "Si", "Si", "Si", "Si", "Si", "Si", "Si", "Si", "Si", "Si", "Si", "Si", "Si", "Si", "Pd", "Pd", "Si", "Si", "Si", "Pd", "Si", "Bi", "Bi", "Bi", "Pd", "Pd", "Bi", "Pd", "Pd", "Bi", "Bi", "Bi", "Bi", "Bi", "Bi", "Bi", "Pd", "Bi", "Bi", "Bi", "Bi", "Pd", "Pd", "Pd", "Pd", "Pd", "Pd", "Bi", "Bi", "Bi", "Bi", "Bi", "Bi", "Bi", "Bi", "Bi", "Bi", "Bi", "Bi", "Pd", "Pd", "Pd", "Pd", "Pd", "Pd", "Bi", "Bi", "Bi"], "cartesian_positions_angstrom": [[-2.277, 4.918, -16.863], [-7.924, -0.678, -16.469], [-2.44, 8.955, -16.601], [-4.782, 0.886, -16.517], [-4.039, 6.828, -15.62], [-8.495, 3.267, -16.584], [-6.684, 7.444, -16.372], [-9.751, 1.151, -15.099], [-1.476, 1.908, -14.747], [-9.245, 6.477, -14.119], [-5.133, 4.716, -14.082], [-1.742, 6.507, -14.016], [-5.776, -0.957, -13.993], [-2.915, -1.013, -13.897], [-7.179, 1.636, -13.848], [-4.255, 1.828, -13.884], [-8.563, -0.974, -13.648], [-2.58, 3.972, -13.116], [-2.186, 9.954, -12.892], [-5.749, -1.084, -11.604], [-3.869, 2.246, -11.556], [-9.605, 5.614, -11.47], [-9.558, -1.132, -11.466], [-5.728, 5.519, -11.468], [-1.961, 5.541, -11.344], [-3.841, 8.903, -11.296], [-7.646, 2.192, -11.27], [-7.648, 6.705, -10.707], [-9.608, 3.353, -10.7], [-1.897, 3.263, -10.667], [-3.874, 0.042, -10.636], [-7.64, -0.052, -10.595], [-3.868, 6.662, -10.578], [-5.723, 3.342, -10.566], [-9.555, -3.292, -10.486], [-7.67, 6.669, -8.31], [-9.606, 3.344, -8.303], [-1.918, 3.33, -8.279], [-3.862, 0.015, -8.268], [-5.756, 3.334, -8.221], [-3.857, 6.668, -8.228], [-7.684, -0.022, -8.236], [-1.922, 9.988, -8.159], [-9.609, 1.116, -7.485], [-7.687, 4.456, -7.478], [-5.775, 7.788, -7.463], [-3.833, 4.443, -7.458], [-1.915, 7.75, -7.455], [-7.664, -2.233, -7.454], [-1.94, 1.118, -7.46], [-5.774, 1.11, -7.452], [-7.693, -2.221, -5.104], [-9.616, 1.11, -5.104], [-5.77, 7.773, -5.104], [-5.77, 1.11, -5.104], [-7.693, 4.442, -5.104], [-1.923, 7.773, -5.104], [-1.923, 1.11, -5.104], [-3.846, 4.442, -5.104], [-5.77, -1.11, -4.318], [-7.693, 2.221, -4.318], [-3.846, 8.883, -4.318], [-3.846, 2.221, -4.318], [-5.77, 5.552, -4.318], [-9.616, 5.552, -4.318], [-9.616, -1.11, -4.318], [-1.923, 5.552, -4.318], [-5.77, -1.11, -1.963], [-7.693, 2.221, -1.963], [-3.846, 8.883, -1.963], [-3.846, 2.221, -1.963], [-5.77, 5.552, -1.963], [-9.616, 5.552, -1.963], [-9.616, -1.11, -1.963], [-1.923, 5.552, -1.963], [-3.846, 0.0, -1.178], [-5.77, 3.331, -1.178], [-1.923, 9.993, -1.178], [-1.923, 3.331, -1.178], [-3.846, 6.662, -1.178], [-7.693, 6.662, -1.178], [-7.693, 0.0, -1.178], [-9.616, 3.331, -1.178], [-3.846, 0.0, 1.178], [-5.77, 3.331, 1.178], [-1.923, 9.993, 1.178], [-1.923, 3.331, 1.178], [-3.846, 6.662, 1.178], [-7.693, 6.662, 1.178], [-7.693, 0.0, 1.178], [-9.616, 3.331, 1.178], [-1.923, 1.11, 1.963], [-3.846, 4.442, 1.963], [-7.693, -2.221, 1.963], [-9.616, 1.11, 1.963], [-1.923, 7.773, 1.963], [-5.77, 7.773, 1.963], [-5.77, 1.11, 1.963], [-7.693, 4.442, 1.963], [-1.923, 1.11, 4.318], [-3.846, 4.442, 4.318], [-7.693, -2.221, 4.318], [-9.616, 1.11, 4.318], [-1.923, 7.773, 4.318], [-5.77, 7.773, 4.318], [-5.77, 1.11, 4.318], [-7.693, 4.442, 4.318], [-9.616, -1.11, 5.104], [-1.923, 5.552, 5.104], [-5.77, -1.11, 5.104], [-7.693, 2.221, 5.104], [-9.616, 5.552, 5.104], [-3.846, 8.883, 5.104], [-3.846, 2.221, 5.104], [-5.77, 5.552, 5.104], [-5.802, -1.097, 7.394], [-7.691, 2.196, 7.429], [-5.794, 5.599, 7.451], [-9.62, -1.143, 7.438], [-3.885, 2.245, 7.51], [-1.973, 5.575, 7.497], [-9.687, 5.554, 7.51], [-3.822, 8.979, 7.549], [-7.737, 6.694, 8.206], [-3.885, 6.728, 8.221], [-7.71, -0.026, 8.197], [-5.831, 3.383, 8.23], [-3.93, 0.009, 8.246], [-1.91, 3.287, 8.282], [-9.571, 3.275, 8.326], [-9.566, -3.254, 8.482], [-1.27, 5.097, 9.879], [-8.722, 4.881, 10.052], [-6.647, 3.616, 10.43], [-7.966, 7.325, 10.485], [-7.641, -0.513, 10.5], [-8.536, -2.746, 10.687], [-8.842, 2.557, 10.831], [-3.71, 6.398, 10.897], [-4.566, -0.316, 10.903], [-1.929, 2.57, 11.02], [-6.48, 5.715, 11.67], [-6.674, 1.45, 11.657], [-3.145, 9.304, 11.76], [-9.263, 0.462, 11.978], [-10.522, 3.379, 12.321], [-4.82, 3.479, 12.526], [-9.111, 5.799, 12.785], [-8.349, 2.399, 13.992], [-1.905, 4.583, 14.192], [-8.225, -1.166, 14.216], [-5.887, 6.94, 14.232], [-5.15, 0.524, 14.25], [-2.6, -0.58, 14.267], [-2.21, 7.948, 14.596], [-9.094, 5.823, 16.114], [-5.204, 3.655, 15.867], [-1.391, 1.488, 15.793], [-5.808, -1.662, 15.913], [-3.752, 6.13, 15.986], [-9.446, 0.756, 16.022], [-2.618, 3.69, 17.106], [-8.454, -1.826, 17.136], [-6.413, 5.99, 17.088], [-10.786, 2.86, 17.42], [-6.873, 0.71, 17.169], [-5.031, 8.579, 17.056], [-8.082, 7.577, 18.847], [-4.246, 5.375, 18.841], [-10.022, -0.206, 18.868], [-3.69, 1.728, 18.864], [-11.514, 6.202, 18.865], [-7.6, 3.961, 18.788], [-10.771, 3.038, 20.826], [-6.826, 0.799, 20.542], [-4.834, 8.586, 20.509], [-9.291, 5.546, 20.504], [-5.354, 3.318, 20.473], [-1.555, 1.159, 20.635], [-4.301, 0.862, 21.83], [-2.326, 8.612, 22.016], [-8.029, 3.163, 21.658], [-2.846, 3.41, 21.881], [-8.552, -2.176, 21.821], [-6.562, 5.694, 21.63]]}, "structure_relaxed_in_r2scan": {"lattice_angstrom": [[-1.923, 9.993, 0.0], [-9.616, -3.331, 0.0], [2.749, -0.501, 40.0]], "species": ["Bi", "Bi", "Bi", "Bi", "Pd", "Bi", "Bi", "Pd", "Bi", "Bi", "Bi", "Bi", "Pd", "Bi", "Bi", "Pd", "Pd", "Pd", "Pd", "Si", "Si", "Si", "Si", "Si", "Si", "Si", "Si", "Si", "Si", "Si", "Si", "Si", "Si", "Si", "Si", "Si", "Si", "Si", "Si", "Si", "Si", "Si", "Si", "Si", "Si", "Si", "Si", "Si", "Si", "Si", "Si", "Si", "Si", "Si", "Si", "Si", "Si", "Si", "Si", "Si", "Si", "Si", "Si", "Si", "Si", "Si", "Si", "Si", "Si", "Si", "Si", "Si", "Si", "Si", "Si", "Si", "Si", "Si", "Si", "Si", "Si", "Si", "Si", "Si", "Si", "Si", "Si", "Si", "Si", "Si", "Si", "Si", "Si", "Si", "Si", "Si", "Si", "Si", "Si", "Si", "Si", "Si", "Si", "Si", "Si", "Si", "Si", "Si", "Si", "Si", "Si", "Si", "Si", "Si", "Si", "Si", "Si", "Si", "Si", "Si", "Si", "Si", "Si", "Si", "Si", "Si", "Si", "Si", "Si", "Si", "Si", "Pd", "Pd", "Si", "Si", "Si", "Pd", "Si", "Bi", "Bi", "Bi", "Pd", "Pd", "Bi", "Pd", "Pd", "Bi", "Bi", "Bi", "Bi", "Bi", "Bi", "Bi", "Pd", "Bi", "Bi", "Bi", "Bi", "Pd", "Pd", "Pd", "Pd", "Pd", "Pd", "Bi", "Bi", "Bi", "Bi", "Bi", "Bi", "Bi", "Bi", "Bi", "Bi", "Bi", "Bi", "Pd", "Pd", "Pd", "Pd", "Pd", "Pd", "Bi", "Bi", "Bi"], "cartesian_positions_angstrom": [[-2.286, 4.947, -16.758], [-7.941, -0.642, -16.462], [-2.556, 8.956, -16.612], [-4.791, 0.838, -16.52], [-4.023, 6.794, -15.484], [-8.498, 3.235, -16.607], [-6.618, 7.465, -16.415], [-9.758, 1.137, -15.025], [-1.46, 1.909, -14.7], [-9.248, 6.444, -14.095], [-5.184, 4.692, -14.031], [-1.685, 6.561, -13.953], [-5.778, -0.987, -13.997], [-2.951, -1.031, -13.871], [-7.168, 1.591, -13.814], [-4.267, 1.796, -13.869], [-8.547, -1.008, -13.638], [-2.601, 3.973, -13.095], [-2.201, 9.943, -12.853], [-5.759, -1.081, -11.588], [-3.876, 2.234, -11.535], [-9.597, 5.61, -11.446], [-9.547, -1.129, -11.443], [-5.732, 5.525, -11.438], [-1.958, 5.561, -11.331], [-3.854, 8.904, -11.276], [-7.64, 2.197, -11.242], [-7.656, 6.71, -10.701], [-9.603, 3.356, -10.695], [-1.895, 3.267, -10.7], [-3.882, 0.034, -10.637], [-7.64, -0.043, -10.584], [-3.867, 6.668, -10.572], [-5.723, 3.345, -10.561], [-9.55, -3.283, -10.483], [-7.67, 6.674, -8.307], [-9.606, 3.344, -8.298], [-1.923, 3.335, -8.299], [-3.865, 0.017, -8.264], [-5.756, 3.331, -8.218], [-3.857, 6.666, -8.224], [-7.69, -0.021, -8.23], [-1.929, 9.986, -8.158], [-9.615, 1.116, -7.49], [-7.688, 4.458, -7.481], [-5.775, 7.789, -7.462], [-3.835, 4.44, -7.461], [-1.916, 7.749, -7.457], [-7.667, -2.232, -7.455], [-1.945, 1.124, -7.466], [-5.776, 1.109, -7.45], [-7.693, -2.221, -5.104], [-9.616, 1.11, -5.104], [-5.77, 7.773, -5.104], [-5.77, 1.11, -5.104], [-7.693, 4.442, -5.104], [-1.923, 7.773, -5.104], [-1.923, 1.11, -5.104], [-3.846, 4.442, -5.104], [-5.77, -1.11, -4.318], [-7.693, 2.221, -4.318], [-3.846, 8.883, -4.318], [-3.846, 2.221, -4.318], [-5.77, 5.552, -4.318], [-9.616, 5.552, -4.318], [-9.616, -1.11, -4.318], [-1.923, 5.552, -4.318], [-5.77, -1.11, -1.963], [-7.693, 2.221, -1.963], [-3.846, 8.883, -1.963], [-3.846, 2.221, -1.963], [-5.77, 5.552, -1.963], [-9.616, 5.552, -1.963], [-9.616, -1.11, -1.963], [-1.923, 5.552, -1.963], [-3.846, 0.0, -1.178], [-5.77, 3.331, -1.178], [-1.923, 9.993, -1.178], [-1.923, 3.331, -1.178], [-3.846, 6.662, -1.178], [-7.693, 6.662, -1.178], [-7.693, 0.0, -1.178], [-9.616, 3.331, -1.178], [-3.846, 0.0, 1.178], [-5.77, 3.331, 1.178], [-1.923, 9.993, 1.178], [-1.923, 3.331, 1.178], [-3.846, 6.662, 1.178], [-7.693, 6.662, 1.178], [-7.693, 0.0, 1.178], [-9.616, 3.331, 1.178], [-1.923, 1.11, 1.963], [-3.846, 4.442, 1.963], [-7.693, -2.221, 1.963], [-9.616, 1.11, 1.963], [-1.923, 7.773, 1.963], [-5.77, 7.773, 1.963], [-5.77, 1.11, 1.963], [-7.693, 4.442, 1.963], [-1.923, 1.11, 4.318], [-3.846, 4.442, 4.318], [-7.693, -2.221, 4.318], [-9.616, 1.11, 4.318], [-1.923, 7.773, 4.318], [-5.77, 7.773, 4.318], [-5.77, 1.11, 4.318], [-7.693, 4.442, 4.318], [-9.616, -1.11, 5.104], [-1.923, 5.552, 5.104], [-5.77, -1.11, 5.104], [-7.693, 2.221, 5.104], [-9.616, 5.552, 5.104], [-3.846, 8.883, 5.104], [-3.846, 2.221, 5.104], [-5.77, 5.552, 5.104], [-5.813, -1.099, 7.4], [-7.687, 2.202, 7.434], [-5.801, 5.598, 7.452], [-9.63, -1.132, 7.444], [-3.888, 2.238, 7.511], [-1.986, 5.57, 7.483], [-9.686, 5.56, 7.509], [-3.816, 8.98, 7.547], [-7.731, 6.699, 8.203], [-3.889, 6.728, 8.201], [-7.719, -0.016, 8.201], [-5.82, 3.386, 8.243], [-3.927, 0.003, 8.238], [-1.927, 3.284, 8.276], [-9.579, 3.279, 8.28], [-9.565, -3.253, 8.47], [-1.252, 5.146, 9.841], [-8.684, 4.902, 9.994], [-6.634, 3.598, 10.446], [-7.981, 7.337, 10.498], [-7.625, -0.508, 10.498], [-8.545, -2.739, 10.704], [-8.839, 2.593, 10.814], [-3.717, 6.391, 10.874], [-4.551, -0.325, 10.906], [-1.918, 2.588, 11.011], [-6.443, 5.706, 11.646], [-6.688, 1.451, 11.673], [-3.134, 9.293, 11.712], [-9.275, 0.483, 11.97], [-10.542, 3.31, 12.32], [-4.809, 3.433, 12.568], [-9.054, 5.713, 12.763], [-8.376, 2.438, 14.017], [-1.99, 4.618, 14.195], [-8.224, -1.147, 14.199], [-5.878, 6.921, 14.23], [-5.166, 0.499, 14.242], [-2.613, -0.58, 14.248], [-2.212, 7.942, 14.55], [-9.061, 5.835, 16.092], [-5.176, 3.696, 15.874], [-1.39, 1.443, 15.798], [-5.803, -1.678, 15.913], [-3.755, 6.167, 16.021], [-9.476, 0.723, 15.978], [-2.577, 3.71, 17.064], [-8.459, -1.834, 17.112], [-6.405, 5.994, 17.096], [-10.759, 2.898, 17.398], [-6.91, 0.671, 17.123], [-5.05, 8.548, 17.067], [-8.11, 7.557, 18.827], [-4.218, 5.372, 18.838], [-10.029, -0.22, 18.864], [-3.696, 1.772, 18.858], [-11.532, 6.227, 18.865], [-7.614, 3.986, 18.812], [-10.718, 3.044, 20.731], [-6.796, 0.836, 20.548], [-4.893, 8.579, 20.471], [-9.276, 5.57, 20.514], [-5.358, 3.353, 20.487], [-1.579, 1.155, 20.608], [-4.254, 0.855, 21.809], [-2.344, 8.649, 21.866], [-8.029, 3.158, 21.638], [-2.834, 3.413, 21.833], [-8.569, -2.136, 21.785], [-6.575, 5.702, 21.736]]}}, {"contact_face": "(110)", "contact_strains_percent": [4.0, -2.4], "area_angstrom2": 76.9, "formula": "Bi31Pd19Si97", "electron_barrier_eV": 0.72, "hole_barrier_eV": 0.4, "interface_energy_J_per_m2": 0.64, "k_mesh": [4, 4, 1], "largest_force_eV_per_angstrom": 0.045, "relaxation_settled": true, "thickest_mixed_layer_angstrom": 0.2, "contact_atoms": 50, "contact_atoms_over_3.6_angstrom_from_the_semiconductors": 33, "structure_from_the_learned_potential": {"lattice_angstrom": [[-3.846, -6.662, 0.0], [7.693, -6.662, 0.0], [-1.149, 0.148, 41.882]], "species": ["Bi", "Bi", "Pd", "Pd", "Bi", "Bi", "Bi", "Bi", "Pd", "Pd", "Bi", "Si", "Pd", "Si", "Si", "Si", "Si", "Si", "Si", "Si", "Si", "Si", "Si", "Si", "Si", "Si", "Si", "Si", "Si", "Si", "Si", "Si", "Si", "Si", "Si", "Si", "Si", "Si", "Si", "Si", "Si", "Si", "Si", "Si", "Si", "Si", "Si", "Si", "Si", "Si", "Si", "Si", "Si", "Si", "Si", "Si", "Si", "Si", "Si", "Si", "Si", "Si", "Si", "Si", "Si", "Si", "Si", "Si", "Si", "Si", "Si", "Si", "Si", "Si", "Si", "Si", "Si", "Si", "Si", "Si", "Si", "Si", "Si", "Si", "Si", "Si", "Si", "Si", "Si", "Si", "Si", "Si", "Si", "Si", "Si", "Si", "Si", "Si", "Si", "Si", "Si", "Si", "Si", "Si", "Si", "Si", "Si", "Si", "Si", "Pd", "Pd", "Pd", "Bi", "Pd", "Bi", "Bi", "Bi", "Bi", "Bi", "Pd", "Pd", "Bi", "Bi", "Bi", "Bi", "Pd", "Pd", "Bi", "Bi", "Bi", "Bi", "Pd", "Pd", "Bi", "Bi", "Bi", "Bi", "Pd", "Pd", "Bi", "Bi", "Bi", "Bi", "Pd", "Pd", "Bi", "Bi"], "cartesian_positions_angstrom": [[3.954, -5.129, -16.642], [-1.533, -5.087, -16.088], [1.298, -6.073, -15.821], [3.39, -12.754, -15.603], [-0.335, -8.303, -14.982], [2.363, -10.339, -14.661], [5.938, -8.175, -14.121], [0.89, -3.873, -14.058], [3.652, -4.503, -13.89], [1.002, -1.086, -13.766], [2.832, -7.19, -13.811], [-3.217, -5.425, -13.548], [-0.868, -5.925, -13.281], [3.84, -4.442, -11.54], [-1.983, -7.752, -11.523], [3.897, -11.176, -11.408], [5.774, -7.758, -11.387], [-0.001, -4.447, -11.407], [1.975, -7.729, -11.301], [1.934, -10.016, -10.718], [1.958, -3.322, -10.655], [-0.028, -6.683, -10.667], [-1.913, -3.322, -10.611], [0.005, -0.033, -10.528], [3.884, -6.603, -10.545], [1.939, -9.993, -8.313], [1.928, -3.322, -8.28], [-0.008, -6.668, -8.272], [-1.92, -3.333, -8.248], [-0.002, -0.006, -8.191], [3.867, -6.646, -8.206], [0.013, -8.89, -7.481], [1.918, -5.544, -7.475], [3.848, -8.884, -7.467], [0.007, -2.234, -7.454], [-1.918, -5.553, -7.456], [5.782, -5.528, -7.447], [0.0, -2.221, -5.104], [5.77, -5.552, -5.104], [0.0, -8.883, -5.104], [-1.923, -5.552, -5.104], [3.846, -8.883, -5.104], [1.923, -5.552, -5.104], [-1.923, -7.773, -4.318], [3.846, -11.104, -4.318], [1.923, -7.773, -4.318], [0.0, -4.442, -4.318], [5.77, -7.773, -4.318], [3.846, -4.442, -4.318], [-1.923, -7.773, -1.963], [3.846, -11.104, -1.963], [1.923, -7.773, -1.963], [0.0, -4.442, -1.963], [5.77, -7.773, -1.963], [3.846, -4.442, -1.963], [0.0, -6.662, -1.178], [5.77, -9.993, -1.178], [3.846, -6.662, -1.178], [1.923, -3.331, -1.178], [0.0, 0.0, -1.178], [1.923, -9.993, -1.178], [0.0, -6.662, 1.178], [5.77, -9.993, 1.178], [3.846, -6.662, 1.178], [1.923, -3.331, 1.178], [0.0, 0.0, 1.178], [1.923, -9.993, 1.178], [1.923, -5.552, 1.963], [0.0, -2.221, 1.963], [5.77, -5.552, 1.963], [0.0, -8.883, 1.963], [-1.923, -5.552, 1.963], [3.846, -8.883, 1.963], [1.923, -5.552, 4.318], [0.0, -2.221, 4.318], [5.77, -5.552, 4.318], [0.0, -8.883, 4.318], [-1.923, -5.552, 4.318], [3.846, -8.883, 4.318], [3.846, -4.442, 5.104], [-1.923, -7.773, 5.104], [3.846, -11.104, 5.104], [1.923, -7.773, 5.104], [0.0, -4.442, 5.104], [5.77, -7.773, 5.104], [3.817, -11.119, 7.45], [3.844, -4.445, 7.448], [5.766, -7.767, 7.454], [0.006, -4.468, 7.465], [-1.93, -7.772, 7.478], [1.908, -7.761, 7.475], [-1.934, -3.35, 8.159], [1.923, -3.341, 8.235], [1.907, -9.986, 8.23], [3.847, -6.659, 8.243], [7.681, -6.665, 8.269], [-0.017, -6.672, 8.334], [-1.921, -3.356, 10.5], [1.944, -3.338, 10.586], [1.915, -10.004, 10.581], [3.898, -6.624, 10.6], [3.805, -13.283, 10.64], [0.058, -6.666, 10.749], [-0.027, -2.233, 11.309], [3.867, -8.876, 11.282], [-0.004, -8.951, 11.53], [2.005, -5.526, 11.442], [-1.978, -5.497, 11.479], [5.768, -5.509, 11.52], [-1.022, -7.105, 12.981], [5.743, -9.734, 12.962], [0.125, -9.523, 13.844], [2.934, -8.953, 13.88], [5.687, -5.095, 13.841], [0.907, -2.398, 13.947], [2.823, -5.463, 14.108], [-2.962, -5.426, 14.32], [5.968, -7.648, 15.062], [0.111, -7.282, 15.544], [4.42, -9.844, 16.088], [2.504, -3.264, 16.23], [1.558, -10.779, 16.565], [-0.274, -4.076, 16.608], [1.262, -1.084, 17.605], [3.179, -7.826, 17.655], [0.47, -8.604, 18.051], [6.223, -8.519, 17.895], [2.732, -4.329, 18.804], [4.696, -10.971, 18.671], [5.746, -6.133, 19.366], [-0.015, -6.143, 19.444], [4.282, -8.562, 20.141], [-1.533, -8.491, 20.107], [-0.409, -2.632, 20.43], [1.571, -9.335, 20.536], [-2.742, -6.463, 21.723], [3.121, -6.49, 21.7], [0.382, -7.255, 22.05], [6.106, -7.25, 22.028], [2.653, -2.892, 22.747], [4.643, -9.598, 22.833], [1.973, -11.573, 23.587], [-0.135, -4.812, 23.401], [4.202, -7.177, 24.261], [-1.678, -7.192, 24.222], [-0.532, -1.331, 24.655], [1.481, -8.034, 24.555]]}, "structure_relaxed_in_r2scan": {"lattice_angstrom": [[-3.846, -6.662, 0.0], [7.693, -6.662, 0.0], [-1.08, 0.15, 41.87]], "species": ["Bi", "Bi", "Pd", "Pd", "Bi", "Bi", "Bi", "Bi", "Pd", "Pd", "Bi", "Si", "Pd", "Si", "Si", "Si", "Si", "Si", "Si", "Si", "Si", "Si", "Si", "Si", "Si", "Si", "Si", "Si", "Si", "Si", "Si", "Si", "Si", "Si", "Si", "Si", "Si", "Si", "Si", "Si", "Si", "Si", "Si", "Si", "Si", "Si", "Si", "Si", "Si", "Si", "Si", "Si", "Si", "Si", "Si", "Si", "Si", "Si", "Si", "Si", "Si", "Si", "Si", "Si", "Si", "Si", "Si", "Si", "Si", "Si", "Si", "Si", "Si", "Si", "Si", "Si", "Si", "Si", "Si", "Si", "Si", "Si", "Si", "Si", "Si", "Si", "Si", "Si", "Si", "Si", "Si", "Si", "Si", "Si", "Si", "Si", "Si", "Si", "Si", "Si", "Si", "Si", "Si", "Si", "Si", "Si", "Si", "Si", "Si", "Pd", "Pd", "Pd", "Bi", "Pd", "Bi", "Bi", "Bi", "Bi", "Bi", "Pd", "Pd", "Bi", "Bi", "Bi", "Bi", "Pd", "Pd", "Bi", "Bi", "Bi", "Bi", "Pd", "Pd", "Bi", "Bi", "Bi", "Bi", "Pd", "Pd", "Bi", "Bi", "Bi", "Bi", "Pd", "Pd", "Bi", "Bi"], "cartesian_positions_angstrom": [[3.926, -5.115, -16.59], [-1.568, -5.102, -16.109], [1.256, -6.011, -15.837], [3.383, -12.765, -15.61], [-0.311, -8.276, -14.938], [2.28, -10.392, -14.594], [5.913, -8.192, -14.162], [0.82, -3.822, -14.06], [3.574, -4.526, -13.867], [0.994, -1.065, -13.721], [2.759, -7.254, -13.808], [-3.208, -5.415, -13.548], [-0.856, -5.895, -13.321], [3.825, -4.448, -11.524], [-1.974, -7.764, -11.475], [3.882, -11.176, -11.402], [5.765, -7.77, -11.403], [-0.004, -4.448, -11.398], [1.964, -7.744, -11.264], [1.92, -10.033, -10.704], [1.943, -3.333, -10.647], [-0.033, -6.685, -10.643], [-1.918, -3.331, -10.62], [-0.005, -0.042, -10.535], [3.886, -6.614, -10.55], [1.937, -9.995, -8.306], [1.931, -3.32, -8.274], [-0.004, -6.664, -8.261], [-1.924, -3.335, -8.253], [-0.005, -0.014, -8.195], [3.874, -6.644, -8.208], [0.013, -8.889, -7.479], [1.924, -5.543, -7.473], [3.848, -8.883, -7.47], [0.005, -2.238, -7.455], [-1.919, -5.555, -7.458], [5.785, -5.53, -7.444], [0.0, -2.221, -5.104], [5.77, -5.552, -5.104], [0.0, -8.883, -5.104], [-1.923, -5.552, -5.104], [3.846, -8.883, -5.104], [1.923, -5.552, -5.104], [-1.923, -7.773, -4.318], [3.846, -11.104, -4.318], [1.923, -7.773, -4.318], [0.0, -4.442, -4.318], [5.77, -7.773, -4.318], [3.846, -4.442, -4.318], [-1.923, -7.773, -1.963], [3.846, -11.104, -1.963], [1.923, -7.773, -1.963], [0.0, -4.442, -1.963], [5.77, -7.773, -1.963], [3.846, -4.442, -1.963], [0.0, -6.662, -1.178], [5.77, -9.993, -1.178], [3.846, -6.662, -1.178], [1.923, -3.331, -1.178], [0.0, 0.0, -1.178], [1.923, -9.993, -1.178], [0.0, -6.662, 1.178], [5.77, -9.993, 1.178], [3.846, -6.662, 1.178], [1.923, -3.331, 1.178], [0.0, 0.0, 1.178], [1.923, -9.993, 1.178], [1.923, -5.552, 1.963], [0.0, -2.221, 1.963], [5.77, -5.552, 1.963], [0.0, -8.883, 1.963], [-1.923, -5.552, 1.963], [3.846, -8.883, 1.963], [1.923, -5.552, 4.318], [0.0, -2.221, 4.318], [5.77, -5.552, 4.318], [0.0, -8.883, 4.318], [-1.923, -5.552, 4.318], [3.846, -8.883, 4.318], [3.846, -4.442, 5.104], [-1.923, -7.773, 5.104], [3.846, -11.104, 5.104], [1.923, -7.773, 5.104], [0.0, -4.442, 5.104], [5.77, -7.773, 5.104], [3.841, -11.116, 7.455], [3.86, -4.451, 7.447], [5.775, -7.757, 7.46], [0.023, -4.466, 7.465], [-1.925, -7.773, 7.479], [1.915, -7.765, 7.482], [-1.909, -3.337, 8.164], [1.947, -3.342, 8.231], [1.925, -9.994, 8.234], [3.852, -6.662, 8.26], [7.695, -6.663, 8.286], [-0.013, -6.672, 8.322], [-1.879, -3.316, 10.498], [1.991, -3.321, 10.578], [1.936, -10.014, 10.582], [3.897, -6.617, 10.628], [3.829, -13.28, 10.663], [0.059, -6.636, 10.732], [0.039, -2.233, 11.297], [3.878, -8.877, 11.263], [0.042, -8.916, 11.503], [2.0, -5.505, 11.425], [-1.96, -5.465, 11.449], [5.782, -5.521, 11.522], [-0.969, -7.036, 12.961], [5.663, -9.911, 12.947], [0.12, -9.512, 13.846], [2.919, -9.021, 13.871], [5.644, -5.164, 13.866], [0.912, -2.242, 13.934], [2.774, -5.471, 14.111], [-3.015, -5.492, 14.398], [5.81, -7.746, 15.026], [0.071, -7.275, 15.553], [4.29, -9.895, 16.215], [2.434, -3.214, 16.235], [1.519, -10.775, 16.52], [-0.369, -4.008, 16.458], [1.142, -1.106, 17.668], [3.142, -7.805, 17.741], [0.447, -8.577, 18.02], [6.137, -8.527, 17.879], [2.703, -4.323, 18.786], [4.689, -11.021, 18.757], [5.74, -6.087, 19.325], [-0.07, -6.085, 19.407], [4.319, -8.55, 20.163], [-1.518, -8.456, 20.102], [-0.383, -2.59, 20.38], [1.612, -9.321, 20.478], [-2.77, -6.47, 21.799], [3.091, -6.515, 21.74], [0.353, -7.276, 21.99], [6.067, -7.224, 21.998], [2.683, -3.001, 22.729], [4.723, -9.64, 22.858], [1.996, -11.535, 23.575], [-0.109, -4.781, 23.351], [4.207, -7.158, 24.261], [-1.558, -7.253, 24.22], [-0.469, -1.256, 24.53], [1.454, -7.965, 24.505]]}}], "notes_on_the_results": {"notes": ["the search could add or remove atoms at the chemical potentials given, as if from a reservoir, and the interface energy includes what that gained; had the two crystals been their only source, with pure elements left over, the same cells would give 0.65 J/m², or less if those elements reacted in turn"]}, "run_times": ["structure search with the learned potential PET-MAD, 7 runs (144 to 208 atoms): 466 to 1,323 s each on 16 vCPUs (AMD EPYC, Intel Xeon).", "r²SCAN relaxation in our DFT code, 4 runs (147 to 208 atoms): 162 to 482 s each on 16 vCPUs (AMD EPYC).", "r²SCAN single point in our DFT code (208 atoms): 1,398 s on 16 vCPUs (AMD EPYC).", "r²SCAN single point in our DFT code, 2 runs (147 to 207 atoms): 211 to 231 s each on 16 vCPUs (AMD EPYC).", "r²SCAN single point in our DFT code (185 atoms): 228 s on 60 vCPUs (Intel Xeon)."]}